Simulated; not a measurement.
{"formula": "Ba2PdGa10", "space_group": "I4/mmm", "property": "surface energy and work function", "of": {"face": "(1 0 1)", "terminations": ["half a plane of Ba, with Ga at 0.44 Å and Pd at 0.65 Å beneath it as cut", "half a plane of Ba, with Ga at 0.45 Å and Ga at 0.69 Å beneath it as cut"]}, "method": {"name": "r²SCAN on a slab", "program": "dft", "known_error": "In our r²SCAN tests, work functions were 0.2 eV too low on average and up to 0.7 (37 faces of 16 crystals), and five elements' mean surface energies within 21% of measurement; compounds' are untested."}, "notes": ["The surface stress is rough: in our test on one face of a metal, it went from 0.8 to 1.9 N/m with the mesh and the thickness.", "The cut leaves half of one plane on each side, and a face that ends in a whole plane can have very different values.", "The cut breaks 22.7 Ba–Ga (3.41 to 3.57 Å), 16.2 Ga–Ga (2.65 to 3.18 Å) and 3.2 Pd–Ga (2.61 Å) bonds per nm², for the two new faces together.", "The slab's two sides differ, so its energy and stress are their means, and any pair of numbers is in the order of the terminations.", "The slab is bare and stoichiometric. A learned potential (PET-OMat) chose its cut and starting positions, from which r²SCAN relaxed it, with its middle held. A reconstruction may have been missed, and no other thickness was tried."], "values": {"mean_surface_energy_J_per_m2": 0.83, "work_function_eV": [2.86, 3.53], "mean_tensile_surface_stress_averaged_over_directions_N_per_m": 1.2, "outer_atoms_move_out_from_slab_middle_A": [{"Ba": -0.05}, {"Ba": -0.01}]}, "structure": {"cell": {"a": 4.496, "c": 27.009}, "sites": [["Ba", "4e", 0, 0, 0.1474], ["Pd", "2a", 0, 0, 0], ["Ga", "4d", 0, 0.5, 0.25], ["Ga", "4e", 0, 0, 0.3024], ["Ga", "4e", 0, 0, 0.3987], ["Ga", "8g", 0, 0.5, 0.0491]], "relaxed_in": "r²SCAN", "starting_structure": "a guess, made by putting other elements into another crystal's structure, and relaxing or resizing it with learned potentials", "slab": {"atoms": 78, "thickness_A": 13.3, "surface_cell": {"a": 8.99, "b": 13.87, "gamma": 99.3}}}, "ground_state": {"method": "r²SCAN", "program": "dft", "energy_above_hull_meV_per_atom": 2, "magnetic_order": "none"}, "notes_on_the_results": {"notes": ["Another cut of this face gives 0.82 J/m², as the mean of its two sides.", "Another cut of this face gives 0.85 J/m²."]}, "run_times": {"this_property": ["The learned potential PET-OMat, first guess at the structure, which DFT may not use (13 atoms): 10 s on 4 vCPUs (AMD EPYC).", "The learned potential PET-OMat, screening and relaxations of candidate slabs, 4 runs: from 33 s (at most 112 atoms, 1 face) to 4.2 min (at most 112 atoms, 13 faces) on 16 vCPUs, summing to 8.6 min.", "r²SCAN relaxation in a fixed cell, 6 runs (cell with vacuum): from 23 s (13 atoms, 81 k-points, 4 steps) to 2.8 min (78 atoms, 15 k-points, 5 steps) on 16 vCPUs, summing to 8.0 min.", "r²SCAN single point, 10 runs: from 39 s (26 atoms, 81 k-points, cell with vacuum) to 3.0 min (78 atoms, 28 k-points, cell with vacuum) on 16 vCPUs, summing to 16 min.", "r²SCAN single point (13 atoms, 169 k-points, cell with vacuum): 31 s on 4 vCPUs (AMD EPYC).", "Together these used 8.6 vCPU-hours.", "These runs were for 6 cuts of its faces together."]}}